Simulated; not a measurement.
{"property": "XPS core-level shifts at a defect", "host": "α-quartz SiO₂", "formula": "SiO2", "space_group": "P3_221", "defect": "a vacancy of O next to a vacancy of Si", "symbol": "v_O–v_Si(0)", "charge": 0, "series": ["Core-level shifts of the host's atoms around native defects in α-quartz SiO₂"], "method": "Every value is calculated by DFT, and not measured, in the plane-wave PAW program VASP 6.6.1. The cell has 144 sites, on a lattice from r²SCAN in our DFT code, with one mean-value k-point, a cutoff of 410 eV and the PAW files O and Si_GW. The start is the lowest state of this charge in an earlier search of many sites, shapes and spins, in r²SCAN and HSE06. Its relaxation is in the meta-GGA r²SCAN, as a closed shell. That state's bonds, charges and core levels are used to choose at most three atoms, within 5.5 Å of the defect. On that structure, r²SCAN, the screened hybrid HSE06 and the GGA PBEsol give each one's binding energy as the difference of two total energies (ΔSCF), without and with a whole core hole. Its electron leaves the cell, the valence electrons relax, and the atoms and the other core electrons are held. The hole has no spin, and there is no spin–orbit coupling. Such an energy holds a constant of the PAW file, so only its shift is given, from a reference in the same supercell. Our own code aligns each cell with the perfect one by its far atoms' core levels, and takes out the potential of a charged defect's images, as Kumagai and Oba's point charges (Phys. Rev. B 89, 195205) in the crystal's calculated static permittivity. Bader charges are from critic2, with the smooth valence density summed in the whole density's basins, so they can differ from all-electron ones. The warm-ups start from neutral atoms' density, which in a charged cell draws a harmless warning from VASP's mixer (BRMIX).", "definitions": "A positive shift is to a higher binding energy. It's that between two peaks of one sample, with one Fermi level, in the limit of few defects. A defect that moves the Fermi level also moves all the peaks together, which isn't counted. A charged defect's own potential is counted, with no screening by free carriers or by a nearby defect of the other sign. The initial-state part is from the Kohn–Sham core level in the ground state, and the screening part is the rest, which is negative where the electrons screen the hole better than at the reference. The final state is the one that an SCF with a closed shell reached, and there are no satellites, widths or intensities. Few atoms lie beside a dilute defect, so a shift doesn't show that its peak could be seen. A small v is a vacancy.", "lab_check": "This method missed its lab check, whose mark was a mean miss of 25%. On 36 shifts of a host's atom with one or two known bonds changed, r²SCAN's mean miss was 0.63 eV, or 56% of the measured shifts' mean size (59% in HSE06 and 52% in PBEsol). Of the 34 that were measured at 0.3 eV or more, it gave 33 the right sign and 1 almost no shift, but it gave the smaller shift of Si–H in silicon the wrong sign. All are lines of O, C, Si, Ge or As, so no metal's line was checked, and none was measured at a lone defect in a bulk crystal. They are of the same bond at a surface, at an interface or in a film, where its strain, screening and charge differ. Our shift was too large in 13 of the 14 where our defect was charged (mostly O–H), and too small in 15 of the 22 where it was neutral. On 6 shifts between two forms of a guest, mostly in heavily doped or implanted samples, r²SCAN's mean miss was 2.55 eV (89%), with every sign right. Most of that miss is from two shifts in SiO₂ between forms of opposite charge, which it made about 2.5 times too large.", "known_error": "In our tests in r²SCAN, a cell about twice as large moved 35 shifts at 16 charged defects by a mean 0.02 eV (1.5% of their mean size) and at most 0.08, and 12 shifts at 6 neutral ones by a mean 0.04 eV (6%) and at most 0.15, at a deep defect in silicon. A cutoff of 600 eV with harder PAW files for the light elements moved 20 shifts by a mean 0.01 eV (0.7%). Like atoms' core levels in the perfect cells differ by up to 0.04 eV, and mostly by under 0.01, so a shift of under 0.1 eV means little. Searching 61 defects again, with three times the random moves, found a lower state at 7 of their 183 stable charges (4%).", "notes": ["In r²SCAN v_O–v_Si(0) came apart as it relaxed, by our test of its sites.", "In our tests on a few gas molecules, the frozen core of this PAW file for Si made Si 2p shifts about 10% larger than all-electron ΔSCF's in PySCF with bonds to F or Cl, and about 20% with bonds to O."], "lines": [{"line": "O 1s", "atom": "O3", "which": "the O whose bonds the defect changes most, or one of several such, which is on or near a site of its own, 1.3 Å from the nearest part of the defect", "neighbours_in_r²SCAN": "1 O at 1.49 Å and 1 Si at 1.70 Å", "Bader_charge_in_r²SCAN_e": -0.78, "against": "the line of O in the perfect crystal", "note": "With the hole the lowest empty level lies only 0.03 eV in r²SCAN and 0.03 eV in PBEsol above the highest filled one, at this k-point, and the far atoms feel only part of the charge that they do of a hole in the perfect crystal (64% in PBEsol). So some charge may have fallen towards that hole, or another final state may lie close by, and this shift is less sure.", "shift_eV": {"r²SCAN": 1.0, "HSE06": 1.19, "PBEsol": 0.92}, "agreement_between_methods": "The three methods agree on the sign. They span 0.27 eV, or 26% of their mean size.", "parts_in_r²SCAN_eV": {"initial_state": 1.64, "screening": -0.64}, "alignment_and_images_included_in_r²SCAN_eV": -0.1, "reference_sites_in_r²SCAN": [{"neighbours": "2 Si at 1.61 to 1.62 Å", "Bader_charge_e": -1.62}]}, {"line": "Si 2p", "atom": "Si4", "which": "of the Si at and around the defect, the one with the largest initial-state shift, which is on or near a site of its own, 1.4 Å from the nearest part of the defect", "neighbours_in_r²SCAN": "4 O at 1.61 to 1.69 Å", "Bader_charge_in_r²SCAN_e": 3.21, "against": "the line of Si in the perfect crystal", "shift_eV": {"r²SCAN": 0.56, "HSE06": 0.58, "PBEsol": 0.53}, "agreement_between_methods": "The three methods agree on the sign. They span 0.05 eV, or 9% of their mean size.", "parts_in_r²SCAN_eV": {"initial_state": 0.66, "screening": -0.1}, "alignment_and_images_included_in_r²SCAN_eV": -0.1, "reference_sites_in_r²SCAN": [{"neighbours": "4 O at 1.61 to 1.62 Å", "Bader_charge_e": 3.23}]}, {"line": "O 1s", "atom": "O9", "which": "of the O at and around the defect, the one with the largest negative initial-state shift, which is on or near a site of its own, 2.5 Å from the nearest part of the defect", "neighbours_in_r²SCAN": "2 Si at 1.59 Å", "Bader_charge_in_r²SCAN_e": -1.61, "against": "the line of O in the perfect crystal", "shift_eV": {"r²SCAN": -0.22, "HSE06": -0.23, "PBEsol": -0.2}, "agreement_between_methods": "The three methods agree on the sign. They span 0.03 eV, or 14% of their mean size.", "parts_in_r²SCAN_eV": {"initial_state": -0.28, "screening": 0.06}, "alignment_and_images_included_in_r²SCAN_eV": -0.1, "reference_sites_in_r²SCAN": [{"neighbours": "2 Si at 1.61 to 1.62 Å", "Bader_charge_e": -1.62}]}], "structure_in_r²SCAN": {"shape": "One O lies between the sites, with 2 Si at 1.69 to 1.70 Å. One O lies 0.71 Å from a 2-fold site of O, with 2 Si at 1.67 to 1.69 Å. A 2-fold site of O is empty, 1.30 Å from the O and 4.30 Å from the O. A 2-fold site of O is empty, 1.77 Å from the O and 1.95 Å from the O. A 4-fold site of Si is empty, 1.68 Å from the O and 3.53 Å from the O. Those two atoms are 3.10 Å apart. Of the host's other atoms, these have drawn together: O–O from 2.65 to 1.49 Å.", "largest_force_eV_per_Å": 0.03, "triplet_above_the_closed_shell_at_this_structure_and_k_point_eV": 3.3, "nearest_and_most_shifted_atoms": {"columns": "atom, x, y and z (Å from the defect's middle), Bader charge (e), and initial-state shift (eV; O 1s and Si 2p) from its own site in the perfect crystal, or for one of the defect's own atoms from its reference", "rows": ["O1 -0.482 -0.669 -0.435 -1.59 +0.15", "O2 1.834 -0.577 1.616 -1.60 +0.19", "O3 0.201 2.057 -0.909 -0.78 +1.64", "Si4 -1.094 -1.323 -1.871 +3.21 +0.66", "O5 -1.102 2.466 -0.314 -0.83 +1.55", "Si6 0.488 -1.244 0.836 +3.21 +0.62", "Si7 2.959 -0.964 2.790 +3.22 +0.56", "O8 -2.333 -0.707 -2.830 -1.61 +0.27", "O9 1.009 -2.595 0.172 -1.61 -0.28", "O10 -0.427 -1.602 2.112 -1.61 -0.07", "O11 0.148 -1.486 -2.882 -1.61 +0.04", "O12 -1.637 -2.807 -1.501 -1.61 -0.09", "O13 4.401 -1.300 2.128 -1.61 -0.08", "O14 2.567 -2.351 3.552 -1.61 +0.02", "O15 3.222 0.172 3.967 -1.61 +0.14", "Si16 0.747 3.178 -2.060 +3.21 +0.32", "Si17 -1.330 3.365 1.114 +3.21 +0.56", "Si18 -3.633 -1.000 -3.826 +3.23 +0.53", "Si19 -3.890 2.884 2.967 +3.24 +0.47"]}, "primitive_cell_Å": ["4.9192 0.0000 0.0000", "-2.4596 4.2602 0.0000", "0.0000 0.0000 5.4160"], "supercell_matrix": [[-2, 1, 0], [-2, -3, 0], [2, 1, 2]], "nearest_image_Å": 13}, "run_times": ["r²SCAN relaxation in VASP, with core levels and a triplet's single point (142 atoms): 1,528 s on 16 vCPUs (AMD EPYC).", "r²SCAN relaxation of the perfect cell in VASP, with core levels and Bader charges (144 atoms): 271 s on 16 vCPUs (Intel Xeon).", "r²SCAN single point in VASP, and its Bader charges in critic2, 2 runs (142 to 144 atoms): 191 to 205 s each on 16 vCPUs (AMD EPYC).", "r²SCAN single points without a core hole and with each, in VASP, from a semilocal warm-up, 3 runs (142 to 144 atoms): 248 to 1,494 s each on 16 vCPUs (AMD EPYC, Intel Xeon).", "HSE06 single point without a core hole, in VASP, from a semilocal warm-up, 2 runs (142 to 144 atoms): 608 to 697 s each on 16 vCPUs (AMD EPYC).", "HSE06 single point with a core hole, in VASP, from a semilocal warm-up, 5 runs (142 to 144 atoms): 517 to 1,044 s each on 16 vCPUs (AMD EPYC, Intel Xeon).", "PBEsol single points without a core hole and with each, in VASP, from a semilocal warm-up, 3 runs (142 to 144 atoms): 152 to 705 s each on 16 vCPUs (AMD EPYC, Intel Xeon).", "PBEsol single point without a core hole, in VASP, from a semilocal warm-up (144 atoms): 74 s on 16 vCPUs (Intel Xeon)."]}